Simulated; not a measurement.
{"formula": "V2O5", "space_group": "Cmcm", "property": "dielectric response", "method": {"name": "r²SCAN perturbation theory for the field, and r²SCAN+rVV10 finite displacements for the vibrations, at 0 K", "program": "dft", "known_error": "In our tests against measurements, in r²SCAN, electronic permittivities under 5, in transition metals' compounds, were typically 10% off (4 crystals), and static ones under 20 were 4% off (85, mostly measured at room temperature)."}, "notes": ["The indices and the reflectance, at normal incidence, hold well below the gap and above the vibrations, and the polarisability is by Clausius and Mossotti's relation. A single permittivity is a mean over directions, and the single index and the reflectance follow from the mean electronic permittivity. The principal indices are listed lowest first, and the birefringence is their spread.", "Tensors have x along a and y in the plane of a and b, and a Born tensor is that of the atom at its site's listed position, with a row for each direction of the field. An element's sites are numbered in the structure's order.", "The listed frequencies are harmonic, at Γ and transverse, with each degenerate set given once. Stability away from Γ wasn't calculated.", "The remaining notes are on the crystal's structure and ground state.", "In our tests on thirteen oxides of pentavalent V, the gap in r²SCAN was from 13% narrower than the measured one to 30% wider, and more often wider."], "caution": "The crystal's structure or ground state is in some doubt; see the notes after the results.", "structure": {"cell": {"a": 3.529, "b": 9.737, "c": 11.371}, "sites": [["V", "8f", 0, 0.2031, 0.1047], ["O", "4c", 0, 0.2706, 0.25], ["O", "8f", 0, 0.0433, 0.1197], ["O", "8f", 0, 0.2506, 0.5682]], "relaxed_in": "r²SCAN+rVV10", "starting_structure": "a calculated one from the Alexandria database"}, "values": {"static_permittivity": 12.4, "electronic_permittivity": 4.33, "ionic_permittivity": 8.07, "refractive_index": 2.08, "principal_refractive_indices": [1.707, 2.217, 2.269], "birefringence": 0.561, "reflectance_below_the_gap": 0.123, "electronic_polarisability_Å3_per_formula_unit": 12.3, "static_permittivity_tensor": [[17.2, 0, 0], [0, 3.42, 0], [0, 0, 16.5]], "electronic_permittivity_tensor": [[4.91, 0, 0], [0, 2.92, 0], [0, 0, 5.15]], "born_charges_e": [{"site": "V", "mean": 4.85, "tensor": [[5.98, 0, 0], [0, 2.54, -0.01], [0, 0.64, 6.03]]}, {"site": "O1", "mean": -2.61, "tensor": [[-1.04, 0, 0], [0, -0.64, 0], [0, 0, -6.16]]}, {"site": "O2", "mean": -0.84, "tensor": [[-0.48, 0, 0], [0, -1.61, 0], [0, -0.04, -0.42]]}, {"site": "O3", "mean": -2.7, "tensor": [[-4.97, 0, 0], [0, -0.61, -0.32], [0, -0.63, -2.53]]}], "infrared_active_frequencies_cm-1": [41, 131, 221, 245, 277, 286, 370, 370, 443, 522, 526, 648, 775, 1067, 1079], "permittivity_that_each_adds": [0.12, 0.02, 0.83, 0.3, 0.82, 0.0, 1.16, 0.01, 1.79, 2.46, 0.06, 0.0, 0.42, 0.0, 0.08], "other_optical_frequencies_cm-1": [67, 83, 114, 138, 142, 194, 198, 242, 263, 278, 281, 299, 300, 364, 422, 516, 517, 521, 562, 731, 731, 924, 1088, 1097], "highest_polar_longitudinal_frequency_cm-1": 1123}, "measured": ["Measured on V2O5 (Pmmn): electronic permittivity 4.", "Measured on V2O5 (layered V2O5 (PDF 41-1426), Pmmn): highest zone-centre phonon 996 cm⁻¹ (powder, operando Raman spectroscopy).", "Measured on V2O5 (Pmmn): highest zone-centre phonon 992 cm⁻¹ (Raman spectroscopy).", "Measured on V2O5 (Pmmn): refractive index 2.42.", "Measured on V2O5 (Pmmn): static permittivity 13.8.", "Measured on V2O5 (Pmmn): static permittivity 13.84."], "ground_state": {"method": "r²SCAN+rVV10", "program": "dft", "energy_above_hull_meV_per_atom": 58, "magnetic_order": "none"}, "notes_on_the_results": {"notes": ["Light that passes straight through the layers has indices of 2.217 and 2.269, which differ by 0.052.", "For a field straight across the layers the static permittivity is 3.42. Of the 8.07 that the ions add to the mean permittivity, 2.46 comes from the vibration at 522 cm⁻¹ (kinetic energy 82% O and 18% V), 1.79 from that at 443 cm⁻¹ (78% O and 22% V) and 1.16 from that at 370 cm⁻¹ (71% O and 29% V). The lowest vibration that adds 0.1 or more is at 41 cm⁻¹ (51% V and 49% O), and adds 0.12. The polar vibrations' mean frequency, weighted by what each adds and taken over inverse squares, is 248 cm⁻¹.", "The lowest optical vibration's kinetic energy is 51% V and 49% O, and the highest one's 75% O and 25% V.", "The structure's symmetry forbids piezoelectricity.", "The remaining notes are on the crystal's structure and ground state.", "The crystal lies 58 meV per atom above another structure of this formula, one from our own calculations in space group P4/n.", "Another structure of this formula, a measured one (COD 2020756) in space group Pmmn, lies 44 meV per atom below the crystal."]}, "run_times": {"this_property": ["r²SCAN+rVV10 finite-difference Γ-point phonons with their ground state (14 atoms, 80 k-points): 56 s on 16 vCPUs (AMD EPYC).", "r²SCAN DFPT permittivity and Born charges with their ground state (14 atoms, 80 k-points, further k-points of its own for the field's response): 14 s on 16 vCPUs (AMD EPYC).", "Together these used 19 vCPU-minutes."]}}